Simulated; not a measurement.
{"material": "amorphous SiO₂/largely crystalline HfO₂ with an oxide layer of 75% Yb and 25% Sr", "family": "dipole layers between amorphous silica and largely crystalline hafnia", "design": {"dopant": "Yb", "codopant": "Sr", "share": 25}, "added_cations_1e14_per_cm2": {"Sr": 1.81, "Yb": 5.44}, "method": "Learned potentials made this structure. NEP89 quenched the two films, and PET-MAD relaxed them, and then, with every mass set to 25 u, melted the middle of the stack at 5000 K, held it at 3200 K for 4.5 ps, cooled it to 1400 K in 9 ps and then to 100 K, and relaxed it. r²SCAN in VASP at 420 eV (PAW, Γ point, dipole correction) then relaxed it for up to 12 steps, towards 0.12 eV/Å. Atoms tagged 0 stayed where the potentials put them, and those tagged 2 moved as one body. A threshold shift is the vacuum step of a blank, which is the same stack with a layer of HfO₂, less this stack's. The learned potential is poor for open 4f shells, so it melted Lu in place of Yb, and only the DFT relaxation tells the two apart. There Yb is trivalent, with its 4f electrons held in the core, so their levels are left out of the gap. Our DFT code has no PAW file of Eu, Gd or Yb with 4f in the core, so VASP calculated these cells. The undoped ones are our DFT code's.", "check_against_measurements": "This method missed its check: for six elements, differences between mean shifts were 0.32 V off, where 0.25 was allowed and predicting no change gives 0.44. That supports a large change's direction, and not its size. The other quantities are unchecked. Measured with Sr alone, in other stacks: the most negative of five caps of unknown dose (Kirsch et al., Applied Physics Letters, 2008), whose shifts were 0.25 to 0.6 V in size (Sivasubramani et al., VLSI Symposium 2007). No measured shift was compared for Yb.", "limits": "There is no silicon channel, gate metal or fixed charge, and the layer was put at the interface by hand. The potentials have no explicit long-range electrostatics. PET-MAD's energies favour large dipoles more than r²SCAN's do, so it probably exaggerates differences between layers. The slab's free faces can set its gap. The melt's height is fixed by an assumed volume for each oxide, which the added thickness mostly repeats.", "note": "This is one small glass. Its step scatters from glass to glass by 0.6 to 1.2 V, depending on the layer, so only the mean of many is a prediction. A state's shares are of its weight inside VASP's PAW spheres, and another division would give other shares.", "zero_of_the_shifts": "The blank only adds HfO₂ to HfO₂, which should shift nothing, yet its vacuum step lies 0.26 ± 0.05 V from that of the stack with no layer, for an unknown cause. So the zero of these shifts is unsure by about that much, and those from the blank were mostly more negative than the measured ones.", "threshold_shift_of_all_cells_V": {"mean": -0.468, "standard_error": 0.078, "cells": 127, "mean_from_the_stack_with_no_layer": -0.205}, "r2SCAN": {"vacuum_step_hafnia_less_silica_eV": -0.764, "slab_gap_eV": 4.236, "highest_filled_state_shares": {"Si": 0.0, "O": 0.93, "Hf": 0.05, "Yb": 0.02, "Sr": 0.0}, "lowest_empty_state_shares": {"Si": 0.01, "O": 0.17, "Hf": 0.69, "Yb": 0.13, "Sr": 0.0}, "threshold_shift_V": -1.319, "largest_force_left_eV_per_angstrom": 0.587, "dopants": {"Sr": {"effective_coordination_number": 4.36, "oxygen_bond_angstrom": 2.489, "share_of_its_oxygens_on_Si": 0.82, "share_of_its_oxygens_on_Hf": 0.36}, "Yb": {"effective_coordination_number": 4.93, "oxygen_bond_angstrom": 2.168, "share_of_its_oxygens_on_Si": 0.56, "share_of_its_oxygens_on_Hf": 0.63}}, "Si_O_Si_bridges": 36, "oxygens_on_one_Si": 24, "O_O_bonds": 0}, "structure_from_the_learned_potentials": {"cell_angstrom": [10.5, 10.5, 29.0], "elements": "Si Si Si O O Si O Si O O O O O Si O Si O Si O O O Si O O Si O O O O O Si Si Si O Si Si O Si O O O O Si O Si O O O O O Si Si O O O Si Si O O O Si O O Si O O O O O O O O Hf O O O Hf O O O O O O O O O O O Hf Hf O O O O Hf O Hf Hf Hf Hf Hf O O O O Hf O Hf O Hf Hf O O O O Hf O O Hf O Hf Hf Hf O O Hf Hf O Hf Hf O O O O Hf O O O O O O O O O O O O Yb O O Yb Sr O O O O O Yb Yb Yb Yb O Sr", "tags": "1000001001111010101000100000111111001100000110100011111111101111011010001222122122122221111112211121212112121222112111222112211122122121112212211111111111111111111", "positions_angstrom": [[3.345, 4.747, 11.108], [4.351, 6.326, 8.854], [2.448, 8.462, 8.005], [2.838, 4.144, 6.165], [7.627, 9.33, 5.307], [5.653, 1.527, 7.754], [5.164, 0.826, 9.142], [7.677, 0.293, 6.002], [6.146, 0.677, 6.435], [7.845, 3.751, 14.069], [4.305, 3.511, 10.757], [4.013, 6.134, 10.475], [3.192, 4.726, 12.779], [7.079, 5.138, 6.107], [6.256, 9.77, 13.678], [1.261, 4.443, 6.415], [1.863, 4.663, 10.48], [0.442, 7.311, 6.356], [4.962, 8.967, 10.357], [1.574, 8.473, 6.622], [0.241, 3.421, 5.614], [9.214, 2.897, 5.93], [9.767, 4.327, 10.124], [8.537, 1.519, 5.271], [8.112, 7.9, 5.937], [5.745, 7.101, 8.696], [7.882, 7.853, 7.558], [10.353, 6.924, 7.806], [0.97, 2.326, 9.663], [6.707, 3.112, 17.994], [10.447, 7.78, 9.253], [4.138, 0.939, 18.938], [9.199, 5.695, 10.767], [10.367, 6.788, 10.535], [7.291, 6.694, 8.547], [4.309, 4.074, 6.844], [0.827, 4.889, 16.347], [7.484, 0.104, 13.037], [3.362, 9.729, 8.353], [4.557, 2.524, 7.156], [8.149, 4.062, 5.546], [8.451, 0.153, 7.419], [8.473, 1.536, 8.288], [9.338, 8.931, 9.535], [4.169, 10.112, 9.696], [7.405, 5.312, 7.699], [1.418, 8.444, 9.26], [3.285, 7.091, 7.919], [7.002, 2.208, 8.358], [9.685, 7.836, 5.503], [7.816, 5.323, 13.642], [9.147, 10.161, 10.603], [7.898, 6.365, 10.01], [4.445, 2.476, 13.331], [10.456, 10.319, 11.486], [1.24, 6.306, 16.829], [8.086, 7.113, 15.986], [8.874, 1.054, 9.771], [8.604, 5.984, 14.928], [4.376, 4.826, 8.278], [2.979, 3.232, 13.481], [6.319, 5.853, 13.455], [9.188, 8.287, 16.109], [0.766, 3.89, 9.544], [0.984, 4.418, 8.034], [3.431, 0.498, 10.876], [7.882, 6.74, 17.57], [9.368, 2.627, 7.528], [2.512, 6.259, 17.994], [7.318, 6.586, 5.373], [1.026, 5.926, 5.777], [5.529, 4.662, 5.918], [1.284, 9.882, 19.416], [3.933, 6.427, 21.907], [6.42, 1.181, 23.666], [3.933, 9.927, 21.908], [7.401, 3.31, 19.875], [6.462, 6.428, 21.709], [1.215, 6.423, 21.73], [5.542, 4.57, 19.956], [6.419, 4.679, 23.663], [3.621, 1.174, 23.726], [7.719, 1.126, 19.591], [8.86, 8.175, 23.729], [1.175, 4.674, 23.686], [6.42, 8.184, 23.659], [9.189, 2.92, 21.914], [9.413, 1.641, 16.197], [6.681, 6.439, 19.497], [9.179, 8.346, 18.262], [0.126, 6.886, 17.927], [0.103, 1.028, 20.126], [5.229, 1.235, 20.091], [6.462, 9.934, 21.705], [2.472, 6.425, 23.309], [1.714, 2.516, 12.796], [3.91, 8.01, 18.427], [2.612, 1.505, 16.247], [10.307, 1.172, 22.209], [0.514, 2.758, 19.273], [7.713, 9.926, 23.294], [7.765, 8.28, 19.703], [1.216, 9.926, 21.728], [6.623, 1.449, 15.868], [10.313, 9.94, 17.948], [2.471, 2.923, 23.309], [5.276, 4.257, 15.67], [10.304, 4.672, 22.212], [4.435, 8.19, 16.472], [7.713, 6.425, 23.296], [2.472, 9.925, 23.31], [9.189, 9.923, 21.912], [2.701, 0.796, 19.599], [5.27, 8.103, 19.999], [6.464, 2.924, 21.706], [6.61, 9.976, 19.598], [9.175, 2.924, 18.664], [10.438, 8.193, 20.031], [7.712, 2.922, 23.295], [3.62, 8.175, 23.726], [5.051, 4.677, 22.19], [6.148, 2.786, 14.544], [1.194, 6.563, 19.661], [1.217, 2.919, 21.727], [3.935, 2.926, 21.91], [8.008, 1.55, 17.523], [2.846, 8.947, 15.446], [5.225, 6.291, 18.0], [5.05, 8.178, 22.188], [5.052, 1.177, 22.189], [8.104, 5.116, 19.902], [1.176, 8.176, 23.686], [8.859, 4.672, 23.727], [0.53, 4.685, 19.992], [10.305, 8.175, 22.211], [4.036, 0.205, 15.577], [7.519, 9.964, 17.59], [1.328, 2.207, 17.578], [1.176, 1.176, 23.686], [8.862, 1.171, 23.728], [1.504, 0.099, 15.219], [9.19, 6.424, 21.917], [3.619, 4.676, 23.724], [8.773, 5.517, 12.321], [1.58, 7.415, 15.722], [6.816, 1.606, 12.734], [4.9, 10.072, 18.344], [5.012, 6.459, 15.21], [4.034, 2.075, 17.763], [8.765, 0.099, 13.973], [4.899, 4.138, 17.845], [10.333, 3.451, 14.928], [2.489, 8.144, 19.885], [6.706, 7.699, 15.423], [2.446, 9.374, 17.632], [2.629, 3.106, 15.072], [7.816, 9.928, 11.547], [5.168, 1.795, 11.34], [1.45, 1.169, 11.24], [5.956, 9.796, 15.841], [9.984, 10.22, 15.617], [3.857, 7.868, 14.055], [5.528, 7.882, 12.231]]}, "structure_after_r2SCAN": {"cell_angstrom": [10.5, 10.5, 29.0], "elements": "Si Si Si O O Si O Si O O O O O Si O Si O Si O O O Si O O Si O O O O O Si Si Si O Si Si O Si O O O O Si O Si O O O O O Si Si O O O Si Si O O O Si O O Si O O O O O O O O Hf O O O Hf O O O O O O O O O O O Hf Hf O O O O Hf O Hf Hf Hf Hf Hf O O O O Hf O Hf O Hf Hf O O O O Hf O O Hf O Hf Hf Hf O O Hf Hf O Hf Hf O O O O Hf O O O O O O O O O O O O Yb O O Yb Sr O O O O O Yb Yb Yb Yb O Sr", "tags": "1000001001111010101000100000111111001100000110100011111111101111011010001222122122122221111112211121212112121222112111222112211122122121112212211111111111111111111", "positions_angstrom": [[3.42, 4.718, 11.115], [4.351, 6.326, 8.854], [2.448, 8.462, 8.005], [2.838, 4.144, 6.165], [7.627, 9.33, 5.307], [5.653, 1.527, 7.754], [5.207, 0.761, 9.107], [7.677, 0.293, 6.002], [6.146, 0.677, 6.435], [7.974, 3.553, 13.917], [4.368, 3.489, 10.693], [4.054, 6.12, 10.47], [3.368, 4.69, 12.787], [7.079, 5.138, 6.107], [6.503, 9.562, 13.602], [1.261, 4.443, 6.415], [1.92, 4.643, 10.498], [0.442, 7.311, 6.356], [4.924, 8.932, 10.372], [1.574, 8.473, 6.622], [0.241, 3.421, 5.614], [9.214, 2.897, 5.93], [9.807, 4.32, 10.06], [8.537, 1.519, 5.271], [8.112, 7.9, 5.937], [5.745, 7.101, 8.696], [7.882, 7.853, 7.558], [10.353, 6.924, 7.806], [1.012, 2.316, 9.685], [7.03, 3.018, 17.726], [10.481, 7.769, 9.239], [4.411, 0.768, 18.698], [9.245, 5.672, 10.724], [10.383, 6.795, 10.524], [7.291, 6.694, 8.547], [4.309, 4.074, 6.844], [1.33, 5.275, 15.515], [7.657, -0.03, 12.942], [3.362, 9.729, 8.353], [4.557, 2.524, 7.156], [8.149, 4.062, 5.546], [8.451, 0.153, 7.419], [8.473, 1.536, 8.288], [9.389, 8.941, 9.421], [4.178, 10.095, 9.695], [7.405, 5.312, 7.699], [1.456, 8.413, 9.276], [3.285, 7.091, 7.919], [7.002, 2.208, 8.358], [9.685, 7.836, 5.503], [7.934, 5.135, 13.561], [9.23, 10.14, 10.514], [7.914, 6.363, 10.008], [4.598, 2.426, 13.2], [10.554, 10.27, 11.374], [1.471, 6.537, 16.424], [8.21, 6.97, 15.836], [8.893, 1.067, 9.766], [8.704, 5.763, 14.866], [4.376, 4.826, 8.278], [3.151, 3.186, 13.498], [6.455, 5.702, 13.319], [9.31, 8.148, 15.875], [0.823, 3.883, 9.548], [0.984, 4.418, 8.034], [3.48, 0.535, 10.845], [8.083, 6.63, 17.426], [9.368, 2.627, 7.528], [2.722, 6.394, 17.579], [7.318, 6.586, 5.373], [1.026, 5.926, 5.777], [5.529, 4.662, 5.918], [1.584, 9.918, 19.136], [4.282, 6.343, 21.608], [6.769, 1.096, 23.368], [4.282, 9.842, 21.61], [7.735, 3.219, 19.583], [6.812, 6.343, 21.411], [1.565, 6.339, 21.432], [5.853, 4.475, 19.684], [6.768, 4.594, 23.365], [3.97, 1.089, 23.428], [8.056, 1.035, 19.322], [9.209, 8.09, 23.431], [1.524, 4.589, 23.388], [6.769, 8.099, 23.361], [9.539, 2.836, 21.616], [9.805, 1.402, 16.01], [6.955, 6.34, 19.245], [9.442, 8.241, 18.03], [0.306, 6.707, 17.615], [0.4, 0.95, 19.839], [5.57, 1.079, 19.802], [6.811, 9.85, 21.407], [2.821, 6.34, 23.011], [1.806, 2.596, 12.813], [4.239, 7.941, 18.124], [2.837, 1.2, 16.192], [10.656, 1.087, 21.911], [0.809, 2.729, 19.076], [8.062, 9.841, 22.996], [8.068, 8.18, 19.495], [1.566, 9.841, 21.43], [6.932, 1.293, 15.705], [10.634, 9.768, 17.656], [2.821, 2.838, 23.011], [5.507, 4.132, 15.478], [10.654, 4.587, 21.914], [4.485, 8.134, 16.138], [8.062, 6.34, 22.998], [2.821, 9.84, 23.012], [9.538, 9.838, 21.614], [3.042, 0.77, 19.539], [5.566, 8.002, 19.713], [6.814, 2.839, 21.408], [6.947, 9.888, 19.339], [9.49, 2.855, 18.394], [10.746, 8.097, 19.742], [8.062, 2.837, 22.997], [3.969, 8.09, 23.427], [5.4, 4.592, 21.892], [6.313, 2.594, 14.411], [1.47, 6.522, 19.316], [1.566, 2.834, 21.429], [4.284, 2.841, 21.612], [8.353, 1.424, 17.273], [3.177, 8.981, 14.862], [5.399, 6.221, 17.772], [5.399, 8.094, 21.89], [5.402, 1.092, 21.891], [8.392, 5.027, 19.65], [1.525, 8.091, 23.388], [9.208, 4.587, 23.429], [0.851, 4.656, 19.709], [10.655, 8.09, 21.913], [4.357, 0.14, 15.216], [7.841, 9.836, 17.393], [1.655, 2.299, 17.415], [1.526, 1.092, 23.388], [9.212, 1.086, 23.43], [1.8, 0.092, 14.76], [9.539, 6.339, 21.619], [3.968, 4.591, 23.426], [8.883, 5.438, 12.269], [1.618, 7.957, 15.634], [6.92, 1.438, 12.644], [5.242, 9.918, 18.072], [5.095, 6.296, 14.961], [4.36, 1.914, 17.535], [8.996, -0.025, 13.798], [5.188, 3.971, 17.609], [10.684, 3.361, 14.874], [2.757, 8.162, 19.437], [6.8, 7.517, 15.318], [2.804, 9.992, 17.364], [2.919, 2.936, 15.072], [7.916, 9.799, 11.435], [5.259, 1.779, 11.259], [1.533, 1.188, 11.312], [6.219, 9.673, 15.721], [10.351, 9.975, 15.336], [4.036, 7.697, 13.662], [5.936, 7.763, 12.005]]}, "run_times": ["melt and quench of 2 cells with the learned potential PET-MAD, 64 runs (163 atoms): 2,283 to 5,986 s each on 4 vCPUs (AMD EPYC, Intel Xeon).", "r²SCAN relaxation in VASP, 127 runs (163 atoms): 1,312 to 5,011 s each on 16 vCPUs (AMD EPYC, Intel Xeon).", "HSE06 single point in VASP, 4 runs (163 atoms): 970 to 1,998 s each on 16 vCPUs (AMD EPYC)."]}